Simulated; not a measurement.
{"formula": "TiVNi6", "space_group": "P-6m2", "property": "orbital make-up of the electronic states", "method": {"name": "r²SCAN, with Löwdin's projections of the states", "program": "our DFT code", "known_error": "In our tests on 61 crystals, our DFT code and VASP agreed within 0.05 eV on a centre and 1 point on a share nine times in ten, but another choice of orbitals often changes a share by 10 to 60% of itself, and typically moves a centre by 0.1 eV, or by 0.3 for an early metal's d and 0.7 for a metal's p."}, "notes": ["Our DFT code projects the states on free atoms' orbitals, made orthogonal by Löwdin's method, and our own script averages over energy, so counts and shares are approximate.", "A shell's centre is the mean energy of the middle 80% of its filled states, over all its element's atoms, and its marks are the means around their 10% and 90% points. Its count includes its share of the bonds, so a formally empty shell has one too.", "Energies are from the Fermi level, and states are counted down to −12 eV, or −17 for Ti 3d and V 3d. A shell may have gaps between its marks, so its centre is a mean and needn't be a level. Weight in a distant band can pull a mark far out, and the centre too.", "Densities of states are of both spins, and are converged to about 5%, except beside narrow peaks and in dips. Those at the Fermi level are averaged over about 0.1 eV, so beside a steep edge they take in its tail.", "The rest of the states lies in shells that aren't named, such as most elements' outer s, or in no orbital, as between the atoms. Most metals' empty p shells aren't projected on, so their neighbours' counts and shares take in part of that weight.", "The remaining notes are on the crystal's structure and ground state.", "r²SCAN can give a metal moments that are too large, or that the real one lacks, and can choose the wrong order."], "values": {"filled_shells": {"Ti 3d": {"electrons_per_atom": 3.0, "centre_eV": -2.93, "lower_mark_eV": -4.9, "upper_mark_eV": -1.0}, "V 3d": {"electrons_per_atom": 3.9, "centre_eV": -2.64, "lower_mark_eV": -4.7, "upper_mark_eV": -0.6}, "Ni 3d": {"electrons_per_atom": 8.8, "centre_eV": -2.39, "lower_mark_eV": -4.1, "upper_mark_eV": -0.9}}, "states_at_the_fermi_level_per_eV_per_atom": 0.48, "mean_states_per_eV_per_atom_in_ranges_from_the_fermi_level": {"−1.5 to 0 eV": 1.29, "−0.3 to 0 eV": 0.44, "0 to 0.3 eV": 0.68, "0 to 1.5 eV": 1.04}, "shares_at_the_fermi_level_percent": {"Ni 3d": 53, "V 3d": 26, "Ti 3d": 7, "the rest": 14}, "states_at_the_fermi_level_per_eV_per_atom_of_its_element": {"Ti 3d": 0.27, "V 3d": 0.98, "Ni 3d": 0.34}}, "structure": {"cell": {"a": 4.998, "c": 4.119}, "sites": [["Ti", "1a", 0, 0, 0], ["V", "1d", "1/3", "2/3", 0.5], ["Ni", "3j", 0.5012, 0.4988, 0], ["Ni", "3k", 0.8289, 0.1711, 0.5]], "relaxed_in": "r²SCAN", "starting_structure": "a calculated one from the Alexandria database"}, "ground_state": {"method": "r²SCAN", "program": "our DFT code", "energy_above_hull_meV_per_atom": 20, "magnetic_order": "ferromagnetic"}, "notes_on_the_results": {"notes": ["Within 1.5 eV of the Fermi level the density of states, per eV and atom and averaged over about 0.1 eV, is highest (2.42) at −1.35 eV. It stays above half of that from −2.78 to −0.58 eV, which reaches beyond those 1.5 eV. Within 1.5 eV of the Fermi level it is lowest (0.38) at −0.10 eV."]}, "run_times": {"this_property": ["Our DFT code, r²SCAN single point with density of states (8 atoms, 576 k-points, 3,600-point k-mesh for the density of states, spin-polarised): 48 s on 16 vCPUs (AMD EPYC)."]}}